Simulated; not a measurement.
{"formula": "Ni8Pd6Cu", "space_group": "P-1", "property": "Bader charges", "method": {"name": "r²SCAN, with Bader's analysis of the density", "program": "our DFT code", "known_error": "In our tests on over 100 crystals, our DFT code's and VASP's mean charges of an element differed by 0.01 e in the median, and by about 0.3 e at most, in perchlorates, where our DFT code's match a calculation with all the electrons."}, "notes": ["A Bader charge is not an oxidation state: in a salt it's usually smaller, and in an alloy it also counts how the atoms share the space.", "Our own script averages the atoms' charges, and gives any maximum of the density on a bond between two like atoms of a non-metal or metalloid to those atoms.", "Electrons between the atoms, as in an electride, count as an atom's unless the density has a maximum there.", "The remaining notes are on the crystal's structure and ground state.", "r²SCAN can give a metal moments that are too large, or that the real one lacks, and can choose the wrong order."], "structure": {"cell": {"a": 5.712, "b": 5.875, "c": 5.879, "alpha": 95.05, "beta": 106.31, "gamma": 91.84}, "sites": [["Ni", "2i", 0.0002, 0.6653, 0.665], ["Ni", "2i", 0.3938, 0.4759, 0.6554], ["Ni", "2i", 0.3942, 0.1453, 0.3234], ["Ni", "2i", 0.398, 0.8093, 0.9868], ["Pd", "2i", 0.2139, 0.407, -0.0008], ["Pd", "2i", 0.2158, 0.0718, 0.665], ["Pd", "2i", 0.2161, 0.7378, 0.3343], ["Cu", "1a", 0, 0, 0]], "relaxed_in": "r²SCAN", "starting_structure": "a calculated one from the Alexandria database"}, "values": {"mean_charges_e": {"Ni": 0.18, "Pd": -0.26, "Cu": 0.16}, "mean_basin_volumes_Å3": {"Ni": 11.0, "Pd": 14.9, "Cu": 11.2}}, "ground_state": {"method": "r²SCAN", "program": "our DFT code", "energy_above_hull_meV_per_atom": 62, "magnetic_order": "ferromagnetic"}, "run_times": {"this_property": ["Our DFT code, r²SCAN single point with Bader charges (15 atoms, 490 k-points, spin-polarised): 5.3 min on 16 vCPUs (Intel Xeon)."]}}